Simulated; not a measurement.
{"formula": "C14H11NO2S", "space_group": "P-1", "property": "relaxed structure and formation energy", "method": {"name": "r²SCAN+rVV10", "program": "dft", "known_error": "On molecular and organic crystals with hydrogen in our tests, none with a Hubbard U, it put 14 formation energies 0.1 eV per atom below their measured enthalpies, and made volumes 5% too small, on average. Its competing phases and elements may have used any of our builds. Put on one zero, their energies agreed within 0.13 meV per atom in nine of ten, but about one magnetic run in fifty ended in another state."}, "notes": ["The hull is built from a list of measured and predicted phases of these elements, in the same method. Most of those were relaxed by a learned potential and then loosely by DFT, which in a few left the potential's cell as it was.", "The formation energy leaves out zero-point energy, which matters with so much hydrogen.", "The cohesive energy is relative to free atoms, and not to free molecules.", "An organic compound can lie far above the hull and still keep, since its bonds change only over high barriers.", "The groups are judged by their atoms' distances, and leave out bonds to metals.", "A label such as C1 counts that element's sites, in the structure's order.", "The formation energy is relative to graphite, H₂ molecules, O₂ molecules, N₂ molecules and orthorhombic S₈.", "Our list of phases has no other structure of this formula, so none was compared.", "In a crystal of molecules, the gap in r²SCAN+rVV10 was typically 35 to 45% narrower than by G₀W₀ in our tests."], "values": {"formation_energy_eV_per_atom": -0.064, "energy_above_hull_meV_per_atom": 263, "cohesive_energy_eV_per_atom": 5.14, "band_gap_eV": 3.85, "gap_is_direct": true, "least_direct_gap_eV": 3.85, "density_g_per_cm3": 1.51, "volume_Å3_per_atom": 9.79, "magnetic_order": "none", "covalent_groups_of_non_metals_per_formula_unit": {"C14H11NO2S": 1}, "dimensions_of_bonding": 0, "is_polar": false, "nearest_neighbours_Å": {"C–H": 1.08, "C–C": 1.39, "O–S": 1.44, "C–N": 1.48}, "neighbours": {"C1, C2, C3, C4, C5, C6, C7, C8 and C12": "1 H at 1.08 Å and 2 C at 1.39 to 1.40 Å (C–C–C 117 to 122°)", "C9 and C11": "3 C at 1.39 to 1.48 Å", "C10": "2 C at 1.39 Å (123° apart) and 1 S at 1.76 Å", "C13 and C14": "1 H at 1.08 to 1.09 Å, 1 N at 1.48 to 1.49 Å and 2 C at 1.48 to 1.49 Å", "H1, H2, H3, H4, H5, H6, H7, H8, H9, H10 and H11": "1 C at 1.08 to 1.09 Å", "O1 and O2": "1 S at 1.44 Å", "N": "2 C at 1.48 and 1.49 Å (60° apart) and 1 S at 1.68 Å", "S": "2 O at 1.44 Å (118° apart), 1 N at 1.68 Å and 1 C at 1.76 Å"}, "lowest_mixture_of_other_formulas": [{"formula": "C", "share_of_atoms": 0.457}, {"formula": "H2O", "space_group": "R-3", "share_of_atoms": 0.207, "formation_energy_eV_per_atom": -1.067, "structure_is_from": "the Materials Project"}, {"formula": "(NH4)2S", "space_group": "Fm-3m", "share_of_atoms": 0.142, "formation_energy_eV_per_atom": -0.377, "structure_is_from": "OQMD"}, {"formula": "CH4", "space_group": "I-43m", "share_of_atoms": 0.129, "formation_energy_eV_per_atom": -0.258, "structure_is_from": "the Materials Project"}, {"formula": "(NH4)2S5", "space_group": "P2_1/c", "share_of_atoms": 0.065, "formation_energy_eV_per_atom": -0.3, "structure_is_from": "the Materials Project"}], "energy_above_that_mixture_meV_per_atom": 263}, "structure": {"cell": {"a": 8.018, "b": 9.448, "c": 9.548, "alpha": 117.42, "beta": 113.32, "gamma": 92.18}, "sites": [["C", "2i", 0.01, 0.0435, 0.222], ["C", "2i", 0.038, 0.8279, 0.8056], ["C", "2i", 0.0941, 0.2888, 0.2141], ["C", "2i", 0.1239, 0.3207, 0.7169], ["C", "2i", 0.128, 0.3772, 0.8814], ["C", "2i", 0.1932, 0.028, 0.2701], ["C", "2i", 0.2324, 0.4206, 0.6967], ["C", "2i", 0.2418, 0.5331, 0.0254], ["C", "2i", 0.2772, 0.2735, 0.2602], ["C", "2i", 0.3226, 0.1447, 0.2879], ["C", "2i", 0.3476, 0.577, 0.8414], ["C", "2i", 0.3524, 0.6328, 0.0063], ["C", "2i", 0.4411, 0.3846, 0.2924], ["C", "2i", 0.4644, 0.685, 0.822], ["H", "2i", 0.0334, 0.2001, 0.6034], ["H", "2i", 0.0555, 0.3908, 0.1971], ["H", "2i", 0.0963, 0.0421, 0.7905], ["H", "2i", 0.0405, 0.3014, 0.8972], ["H", "2i", 0.1811, 0.8179, 0.841], ["H", "2i", 0.2247, 0.3784, 0.5672], ["H", "2i", 0.2351, 0.9323, 0.2983], ["H", "2i", 0.2439, 0.579, 0.1532], ["H", "2i", 0.4427, 0.7538, 0.1188], ["H", "2i", 0.4548, 0.5167, 0.3561], ["H", "2i", 0.4664, 0.1887, 0.0655], ["O", "2i", 0.3459, 0.7848, 0.4484], ["O", "2i", 0.3884, 0.9686, 0.7524], ["N", "2i", 0.3832, 0.663, 0.6408], ["S", "2i", 0.4336, 0.8334, 0.6335]], "relaxed_in": "r²SCAN+rVV10", "before_relaxation": {"source": "a measured one from the Crystallography Open Database", "space_group": "P-1", "cell": {"a": 8.139, "b": 9.623, "c": 9.754, "alpha": 117.2, "beta": 112.31, "gamma": 92.13}, "sites": [["C", "2i", 0.0203, 0.0431, 0.2306], ["C", "2i", 0.0293, 0.8343, 0.8005], ["C", "2i", 0.0972, 0.2789, 0.2151], ["C", "2i", 0.1314, 0.3419, 0.7276], ["C", "2i", 0.1393, 0.395, 0.8875], ["C", "2i", 0.1995, 0.0299, 0.278], ["C", "2i", 0.2369, 0.4371, 0.7043], ["C", "2i", 0.2524, 0.5432, 0.0243], ["C", "2i", 0.2775, 0.2671, 0.2615], ["C", "2i", 0.3246, 0.1434, 0.2926], ["C", "2i", 0.3522, 0.5866, 0.8421], ["C", "2i", 0.3595, 0.6387, 0.0022], ["C", "2i", 0.4362, 0.3766, 0.2901], ["C", "2i", 0.4676, 0.6912, 0.8198], ["H", "2i", 0.0549, 0.2417, 0.635], ["H", "2i", 0.062, 0.3613, 0.1949], ["H", "2i", 0.0676, 0.031, 0.7804], ["H", "2i", 0.0682, 0.3309, 0.9031], ["H", "2i", 0.1506, 0.8278, 0.8327], ["H", "2i", 0.2306, 0.401, 0.5958], ["H", "2i", 0.2345, 0.948, 0.2992], ["H", "2i", 0.2569, 0.5794, 0.1322], ["H", "2i", 0.4366, 0.7382, 0.0955], ["H", "2i", 0.447, 0.49, 0.344], ["H", "2i", 0.476, 0.197, 0.084], ["O", "2i", 0.354, 0.7847, 0.454], ["O", "2i", 0.3909, 0.9653, 0.7458], ["N", "2i", 0.3896, 0.669, 0.6433], ["S", "2i", 0.4372, 0.8339, 0.6326]]}}, "measured": ["Measured at an unlisted temperature: a = 8.139 Å, b = 9.623 Å, c = 9.754 Å, α = 117.20°, β = 112.31° and γ = 92.13° (Rast et al., Organic & biomolecular chemistry, 2016; COD 7154893). The relaxed volume is 6.6% smaller. In the measured cell, the relaxed fractional coordinates put every atom but H within 0.18 Å of its measured place, and every H within 0.36 Å. A measured place of H is often rough, above all where it was found with X-rays, which hardly see H and put it too near the atom that it is bonded to."], "notes_on_the_results": {"notes": ["DFT reaches this structure both by itself and after a learned potential has taken the relaxation's first steps. No distortion of lower symmetry was looked for, except any that an order of spins or orbitals brings, so the crystal may be unstable against one.", "Its volume ends 7% smaller than in the measured structure from which it began. The calculation leaves out thermal and zero-point expansion.", "The strongest bonds, judged by their lengths, form separate C₁₄H₁₁O₂NS groups, and the shortest contact between those is H–H at 2.32 Å. Between atoms other than H it is C–C at 3.21 Å.", "No moments survive from a start with parallel spins.", "The band gap is direct, at a point near k = (0.41, −0.07, 0.19). The valence bands are as high at a point near k = (0.33, 0, 0.07), to within 0.01 eV. Here k is in the reciprocal axes of the conventional cell."]}, "run_times": {"relaxation_and_ground_state": ["The learned potential PET-MAD, first guess at the structure, which DFT may not use (58 atoms): 28 s on 4 vCPUs (Intel Xeon).", "r²SCAN+rVV10 single point, 2 runs (58 atoms, 3×3×3 k-mesh, spin-polarised): 17 to 28 s each on 16 vCPUs (Intel Xeon).", "r²SCAN+rVV10 relaxation, 3 runs (58 atoms): from 32 s (80 k-points, 2 steps) to 57 s (3×3×3 k-mesh, 14 steps) on 16 vCPUs (Intel Xeon), summing to 2.1 min.", "r²SCAN+rVV10 single point with band energies, 3 runs (58 atoms, 3×3×3 k-mesh): from 13 s (bands at 76 k-points) to 31 s (bands at 108 k-points) on 16 vCPUs, summing to 58 s.", "Together these used 63 vCPU-minutes."]}}